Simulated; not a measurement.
{"formula": "Sc4RuAu3", "space_group": "P4/mmm", "property": "orbital make-up of the electronic states", "method": {"name": "r²SCAN, with Löwdin's projections of the states", "program": "our DFT code", "known_error": "In our tests on 61 crystals, our DFT code and VASP agreed within 0.05 eV on a centre and 1 point on a share nine times in ten, but another choice of orbitals often changes a share by 10 to 60% of itself, and typically moves a centre by 0.1 eV, or by 0.3 for an early metal's d and 0.7 for a metal's p."}, "notes": ["Our DFT code projects the states on free atoms' orbitals, made orthogonal by Löwdin's method, and our own script averages over energy, so counts and shares are approximate.", "A shell's centre is the mean energy of the middle 80% of its filled states, over all its element's atoms, and its marks are the means around their 10% and 90% points. Its count includes its share of the bonds, so a formally empty shell has one too.", "Energies are from the Fermi level, and states are counted down to −12 eV, or −17 for Sc 3d. A shell may have gaps between its marks, so its centre is a mean and needn't be a level. Weight in a distant band can pull a mark far out, and the centre too.", "Densities of states are of both spins, and are converged to about 5%, except beside narrow peaks and in dips. Those at the Fermi level are averaged over about 0.1 eV, so beside a steep edge they take in its tail.", "The rest of the states lies in shells that aren't named, such as most elements' outer s, or in no orbital, as between the atoms. Most metals' empty p shells aren't projected on, so their neighbours' counts and shares take in part of that weight.", "The d shell of Sc is wide enough to take in part of the neighbours' states, so its weight in the filled states and at the Fermi level can be too high.", "These states are calculated without spin–orbit coupling, which would split Au 5d."], "values": {"filled_shells": {"Sc 3d": {"electrons_per_atom": 1.8, "centre_eV": -2.37, "lower_mark_eV": -5.7, "upper_mark_eV": -0.3}, "Ru 4d": {"electrons_per_atom": 7.5, "centre_eV": -2.09, "lower_mark_eV": -3.3, "upper_mark_eV": -1.2}, "Au 5d": {"electrons_per_atom": 9.6, "centre_eV": -5.29, "lower_mark_eV": -6.1, "upper_mark_eV": -4.1}}, "states_at_the_fermi_level_per_eV_per_atom": 0.56, "mean_states_per_eV_per_atom_in_ranges_from_the_fermi_level": {"−1.5 to 0 eV": 0.56, "−0.3 to 0 eV": 0.54, "0 to 0.3 eV": 0.64, "0 to 1.5 eV": 0.89}, "shares_at_the_fermi_level_percent": {"Sc 3d": 52, "Au 5d": 7, "Ru 4d": 6, "the rest": 35}, "states_at_the_fermi_level_per_eV_per_atom_of_its_element": {"Sc 3d": 0.59, "Ru 4d": 0.29, "Au 5d": 0.098}}, "structure": {"cell": {"a": 3.316, "c": 13.493}, "sites": [["Sc", "2g", 0, 0, 0.1124], ["Sc", "2g", 0, 0, 0.3707], ["Ru", "1c", 0.5, 0.5, 0], ["Au", "1d", 0.5, 0.5, 0.5], ["Au", "2h", 0.5, 0.5, 0.2432]], "relaxed_in": "r²SCAN", "starting_structure": "a calculated one from the Alexandria database"}, "ground_state": {"method": "r²SCAN", "program": "our DFT code", "energy_above_hull_meV_per_atom": 8, "magnetic_order": "none"}, "notes_on_the_results": {"notes": ["Within 1.5 eV of the Fermi level the density of states, per eV and atom and averaged over about 0.1 eV, is highest (1.22) at the upper end of that range. Within 1.5 eV of the Fermi level it is lowest (0.41) at −0.65 eV."]}, "run_times": {"this_property": ["Our DFT code, r²SCAN single point with density of states (8 atoms, 363 k-points, 2,000-point k-mesh for the density of states): 14 s on 16 vCPUs (AMD EPYC)."]}}